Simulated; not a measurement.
{"formula": "Li3RuH7", "space_group": "P4_2/mnm", "property": "electric field gradients and quadrupole couplings", "method": {"name": "r²SCAN", "program": "dft", "known_error": "In our tests on 74 crystals, 83 quadrupole couplings of various elements lay typically 10% from the measured ones, and within 25% four times in five, though small ones can be far off."}, "notes": ["The gradients are for atoms at rest. Vzz is the tensor's principal value of largest size. A coupling is the size of eQVzz/h, for the isotope's tabulated quadrupole moment Q (Stone, IAEA, INDC(NDS)-0833, 2021). A site's number counts its element's sites in the structure's order.", "Our tests had no ²H.", "The remaining notes are on the crystal's structure and ground state.", "The gap in r²SCAN is typically 20 to 30% too narrow, by our tests."], "values": {"sites": {"Li1": {"Vzz_1e21_V_per_m2": -0.108, "asymmetry": 0.32, "Vzz_axis": "at right angles to c", "isotope": "7Li", "quadrupole_coupling_size_MHz": 0.105, "highest_NQR_line_MHz": 0.053}, "Li2": {"Vzz_1e21_V_per_m2": 0.151, "asymmetry": 0.55, "Vzz_axis": "at right angles to c", "isotope": "7Li", "quadrupole_coupling_size_MHz": 0.146, "highest_NQR_line_MHz": 0.076}, "Ru": {"Vzz_1e21_V_per_m2": -8.87, "asymmetry": 0.12, "isotope": "101Ru", "quadrupole_coupling_size_MHz": 98.7, "highest_NQR_line_MHz": 29.5}, "H1": {"Vzz_1e21_V_per_m2": 1.1, "asymmetry": 0.14, "isotope": "2H", "quadrupole_coupling_size_MHz": 0.076, "highest_NQR_line_MHz": 0.06}, "H2": {"Vzz_1e21_V_per_m2": 0.99, "asymmetry": 0.18, "isotope": "2H", "quadrupole_coupling_size_MHz": 0.068, "highest_NQR_line_MHz": 0.054}, "H3": {"Vzz_1e21_V_per_m2": 1.33, "asymmetry": 0.11, "isotope": "2H", "quadrupole_coupling_size_MHz": 0.092, "highest_NQR_line_MHz": 0.071}, "H4": {"Vzz_1e21_V_per_m2": 1.06, "asymmetry": 0.15, "isotope": "2H", "quadrupole_coupling_size_MHz": 0.074, "highest_NQR_line_MHz": 0.058}}}, "structure": {"cell": {"a": 8.432, "c": 4.884}, "sites": [["Li", "4f", 0.1124, 0.1124, 0], ["Li", "8i", 0.1952, 0.4615, 0], ["Ru", "4g", 0.2058, 0.7942, 0], ["H", "4g", 0.344, 0.656, 0], ["H", "8i", 0.059, 0.6556, 0], ["H", "8j", 0.2512, 0.2512, 0.1847], ["H", "8j", 0.4032, 0.4032, 0.2918]], "relaxed_in": "r²SCAN", "starting_structure": "a guess, made by putting other elements into another crystal's structure, and relaxing or resizing it with learned potentials"}, "ground_state": {"method": "r²SCAN", "program": "dft", "energy_above_hull_meV_per_atom": 0, "magnetic_order": "none"}, "run_times": {"this_property": ["r²SCAN single point with electric field gradients (44 atoms, 128 k-points): 8 s on 16 vCPUs (Intel Xeon)."]}}